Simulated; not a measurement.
{"formula": "LiCu2SbS4", "space_group": "I-42m", "property": "band gap", "method": {"name": "HSE06, without phonons or spin–orbit coupling, but for the values that name the coupling", "program": "dft", "known_error": "In our tests on 80 compounds of Cu or Ag, HSE06 missed the measured gap by 0.35 eV on average, and was usually too narrow."}, "notes": ["The change that spin–orbit coupling makes to the gap is from HSE06 made self-consistent with it."], "structure": {"cell": {"a": 5.489, "c": 10.668}, "sites": [["Li", "2a", 0, 0, 0], ["Cu", "4d", 0, 0.5, 0.25], ["Sb", "2b", 0, 0, 0.5], ["S", "8i", 0.2471, 0.2471, 0.3649]], "relaxed_in": "r²SCAN", "starting_structure": "a calculated one, made by putting other elements into a structure from the Materials Project or the Crystallography Open Database and relaxing it with the learned potential PET-OMat"}, "values": {"band_gap_eV": 1.25, "gap_type": "direct", "valence_top_at": "Γ", "conduction_bottom_at": "Γ", "least_direct_gap_eV": 1.25, "band_gap_with_spin_orbit_eV": 1.24, "least_direct_gap_with_spin_orbit_eV": 1.24}, "ground_state": {"method": "r²SCAN", "program": "dft", "energy_above_hull_meV_per_atom": 14, "band_gap_eV": 0.41, "band_gap_with_spin_orbit_eV": 0.39, "magnetic_order": "none"}, "notes_on_the_results": {"notes": ["The coupling changes the ground state's gap by at most a third, and on average narrows its direct gaps by under a third of the least one, so the bands are taken not to be inverted by it."]}, "run_times": {"this_property": ["HSE06 single point with band energies (8 atoms, 5×5×5 k-mesh, bands at 2 k-points): 14 s on 16 vCPUs (AMD EPYC).", "HSE06+SOC single point (8 atoms, 5×5×5 k-mesh): 3.1 min on 16 vCPUs (Intel Xeon).", "Together these used 53 vCPU-minutes."]}}